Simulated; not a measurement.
{"formula": "La2ZnTi2O8", "space_group": "P-4m2", "property": "dielectric response", "method": {"name": "r²SCAN perturbation theory, at 0 K", "program": "dft", "known_error": "In our tests against measurements, in r²SCAN, electronic permittivities under 5, in transition metals' compounds, were typically 10% off (4 crystals), and static ones from 20 to 40 were 16% off (20, mostly measured at room temperature)."}, "notes": ["The indices and the reflectance, at normal incidence, hold well below the gap and above the vibrations, and the polarisability is by Clausius and Mossotti's relation. A single permittivity is a mean over directions, and the single index and the reflectance follow from the mean electronic permittivity. The principal indices are listed lowest first, and the birefringence is their spread.", "Tensors have x along a and y in the plane of a and b, and a Born tensor is that of the atom at its site's listed position, with a row for each direction of the field. An element's sites are numbered in the structure's order.", "The listed frequencies are harmonic, at Γ and transverse, with each degenerate set given once. Stability away from Γ wasn't calculated.", "The static permittivity is for a cell that keeps its shape, so it leaves out any part from a piezoelectric strain.", "The remaining notes are on the crystal's structure and ground state.", "The gap in r²SCAN is typically 20 to 30% too narrow, by our tests."], "values": {"static_permittivity": 24.0, "electronic_permittivity": 4.8, "ionic_permittivity": 19.2, "refractive_index": 2.19, "principal_refractive_indices": [2.166, 2.204, 2.204], "birefringence": 0.038, "reflectance_below_the_gap": 0.139, "electronic_polarisability_Å3_per_formula_unit": 23.1, "static_permittivity_tensor": [[28.1, 0, 0], [0, 28.1, 0], [0, 0, 15.8]], "electronic_permittivity_tensor": [[4.86, 0, 0], [0, 4.86, 0], [0, 0, 4.69]], "born_charges_e": [{"site": "La", "mean": 3.98, "tensor": [[3.94, 0, 0], [0, 3.8, 0], [0, 0, 4.21]]}, {"site": "Zn", "mean": 2.39, "tensor": [[2.27, 0, 0], [0, 2.27, 0], [0, 0, 2.62]]}, {"site": "Ti", "mean": 5.45, "tensor": [[5.75, 0, 0], [0, 5.99, 0], [0, 0, 4.6]]}, {"site": "O1", "mean": -2.94, "tensor": [[-5.0, 0, 0], [0, -1.96, 0], [0, 0, -1.86]]}, {"site": "O2", "mean": -2.86, "tensor": [[-2.11, 0, 0], [0, -4.7, 0], [0, 0, -1.77]]}, {"site": "O3", "mean": -2.67, "tensor": [[-2.62, 0, 0], [0, -2.63, 0], [0, 0, -2.76]]}, {"site": "O4", "mean": -2.15, "tensor": [[-0.92, 0, 0], [0, -1.81, 0], [0, 0, -3.73]]}], "infrared_active_frequencies_cm-1": [70, 90, 137, 147, 168, 195, 220, 240, 258, 292, 296, 308, 394, 428, 527, 587, 602, 757], "permittivity_that_each_adds": [0.21, 0.12, 0.69, 0.52, 3.34, 3.77, 1.25, 0.02, 0.05, 0.0, 3.91, 2.28, 1.52, 0.39, 0.0, 0.43, 0.46, 0.25], "other_optical_frequencies_cm-1": [144, 234, 293, 389, 531, 846], "highest_polar_longitudinal_frequency_cm-1": 844}, "structure": {"cell": {"a": 3.69, "c": 12.695}, "sites": [["La", "2g", 0, 0.5, 0.3844], ["Zn", "1a", 0, 0, 0], ["Ti", "2g", 0, 0.5, 0.7942], ["O", "2e", 0, 0, 0.2454], ["O", "2f", 0.5, 0.5, 0.2502], ["O", "2g", 0, 0.5, 0.5741], ["O", "2g", 0, 0.5, 0.9353]], "relaxed_in": "r²SCAN", "starting_structure": "a calculated one from the Materials Project"}, "ground_state": {"method": "r²SCAN", "program": "dft", "energy_above_hull_meV_per_atom": 90, "magnetic_order": "none"}, "notes_on_the_results": {"notes": ["Of the 19.2 that the ions add to the mean permittivity, 3.91 comes from the vibration at 296 cm⁻¹ (kinetic energy 78% O and 20% Ti), 3.77 from that at 195 cm⁻¹ (64% O and 28% Ti) and 3.34 from that at 168 cm⁻¹ (49% O, 30% Ti and 15% La). The lowest vibration that adds 0.1 or more is at 70 cm⁻¹ (56% La, 16% Zn, 14% O and 14% Ti), and adds 0.21. The polar vibrations' mean frequency, weighted by what each adds and taken over inverse squares, is 207 cm⁻¹.", "The lowest optical vibration's kinetic energy is 56% La, 16% Zn, 14% O and 14% Ti, and the highest one's 73% O and 27% Ti."]}, "run_times": {"this_property": ["r²SCAN DFPT Γ-point phonons, permittivity and Born charges with their ground state (13 atoms, 100 k-points, further k-points of its own for the field's response): 66 s on 16 vCPUs (Intel Xeon)."]}}